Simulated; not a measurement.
{"formula": "Cu2GeS3", "space_group": "Cc", "property": "Pockels effect", "method": {"name": "r²SCAN perturbation theory for χ⁽²⁾, the Raman tensors, the Born charges and the vibrations at Γ, in a clamped cell at 0 K and at low optical frequency", "program": "The DFT code, with our own scripts for combining those by Veithen, Gonze and Ghosez's formula", "known_error": "The error of these figures isn't known, since our tests against measurement counted no such run."}, "notes": ["The remaining notes are on the crystal's structure and ground state.", "r²SCAN puts Cu's and Ag's filled d levels too high, so such a compound's gap is typically 0.6 to 1.1 eV too narrow, and can close."], "caution": "Some of these results are doubtful; see the notes after them.", "values": {"largest_r_pm_per_V": null, "largest_n3r_pm_per_V": null, "largest_n3r_over_the_permittivity_along_the_field_pm_per_V": null}, "structure": {"cell": {"a": 6.423, "b": 11.212, "c": 6.443, "beta": 109.04}, "sites": [["Cu", "4a", 0, 0.0847, 0], ["Cu", "4a", 0.0039, 0.2523, 0.4994], ["Ge", "4a", 0.0199, 0.4125, 0.0187], ["S", "4a", 0.3793, 0.0823, 0.1329], ["S", "4a", 0.3806, 0.2471, 0.626], ["S", "4a", 0.3839, 0.4155, 0.1242]], "relaxed_in": "r²SCAN", "starting_structure": "a calculated one from the Materials Project"}, "ground_state": {"method": "r²SCAN", "program": "dft", "energy_above_hull_meV_per_atom": 9, "magnetic_order": "none"}, "notes_on_the_results": {"notes": ["This run failed a check, so its figures are only in these notes, as calculated, and aren't given as values. In r²SCAN the least direct gap is only 0.43 eV, which is too small for us to rely on a response of third order. The program's own bound on the numerical error of its third-order response, in r²SCAN, stayed over a quarter of the largest entry on the meshes that were tried.", "The electrons' response keeps r²SCAN's own gap, which is about 0.4 eV on its k-mesh, though a mesh can miss the band edges. The cell is clamped, as above its acoustic resonances, so the part that a piezoelectric strain adds is left out.", "r in pm/V, with its electrons' and its ions' parts in brackets, and x along a, y along b and z normal to both: r₂₁ = +9.19 (+7.85, +1.34), r₆₂ = +8.78 (+8.02, +0.76), r₄₂ = −7.06 (−6.43, −0.62), r₂₃ = −6.89 (−7.16, +0.27), r₁₁ = −5.61 (−5.12, −0.49), r₅₁ = −5.05 (−4.46, −0.59), and the other independent entries are smaller.", "The largest coefficient for any polarisation of the light and direction of the field is 13.7 pm/V, for light polarised at θ = 67° from z and φ = 119° from x, and a field at θ = 69° from z and φ = 122° from x. The clamped permittivity along that field is 13.9.", "Of that coefficient, taken as positive, the electrons give +12.6 pm/V and the ions +1.07. The ions' largest parts come from the vibrations at 251 cm⁻¹ (+0.55 pm/V, with its kinetic energy 83% on S and 13% on Cu), 314 cm⁻¹ (−0.55 pm/V, with 93% on S) and 270 cm⁻¹ (+0.54 pm/V, with 76% on S, 13% on Cu and 11% on Ge).", "The electrons' refractive index n at low frequency is 3.276 for light polarised at θ = 76° from z and φ = 0° from x; 3.370 along b; 3.504 at θ = 14° from z and φ = 180° from x (x lies along a, and z is normal to a and b). A field E changes the refractive index n by −n³rE/2.", "The product n³r reaches 535 pm/V, for about the same light and field as r.", "The ratio of n³r to the clamped permittivity along the field reaches 39.2 pm/V, for light polarised at θ = 61° from z and φ = 119° from x, and a field at θ = 80° from z and φ = 125° from x. There n is 3.403, the clamped permittivity is 13.5, and r is 13.4 pm/V, of which the electrons give +12.1 pm/V and the ions +1.27. The ions' largest parts come from the vibrations at 251 cm⁻¹ (+0.57 pm/V, with its kinetic energy 83% on S and 13% on Cu) and 270 cm⁻¹ (+0.55 pm/V, with 76% on S, 13% on Cu and 11% on Ge).", "The k-points, the basis and the real-space grids leave an error of up to about 76% of the largest entry of χ⁽²⁾ or of the Raman tensors. That is the program's own bound, whose part from the k-points was 2 to 25 times the true error in our tests. Where copper's 3d shell is filled, it lies too high in r²SCAN, which tends to make the gap far too narrow, so the electrons' response may be several times too large."]}, "run_times": {"this_property": ["r²SCAN DFPT Raman tensors and χ⁽²⁾ with their ground state, 2 runs (12 atoms, 10×10×10 k-mesh for the field's response in a reduced basis): 49 min (5×5×5 k-mesh) and 98 min (4×4×4 k-mesh) on 16 vCPUs (AMD EPYC).", "r²SCAN DFPT Γ-point phonons, permittivity and Born charges with their ground state (12 atoms, 192 k-points, 896-point k-mesh for the field's response in a reduced basis): 17 min on 16 vCPUs (AMD EPYC).", "r²SCAN DFPT permittivity and Born charges with their ground state (12 atoms, 9×9×9 k-mesh, 3,584-point k-mesh for the field's response in a reduced basis): 38 min on 32 vCPUs (Intel Xeon).", "Together these used 64 vCPU-hours."]}}